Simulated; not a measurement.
{"material": "amorphous Sn₇₇Mg₁₆Zn₇ oxide", "family": "amorphous oxide semiconductors", "design": {"base": "Sn", "second": "Mg", "second_percent": 16, "third": "Zn", "third_percent": 7, "fourth": null, "fourth_percent": 0}, "nominal_atomic_percent": {"Mg": 5.78, "O": 63.9, "Sn": 27.8, "Zn": 2.53}, "method": "One cell of this glass, which learned potentials quenched from the melt and DFT then relaxed. One cell's values scatter about the glass's. Springs kept the hot anions from pairing. So fast a quench leaves more disorder than a real glass has, and the composition may really crystallise or unmix. VASP then calculated the cells in r²SCAN+rVV10 at one k-point, without spin. A cell counts as relaxed if no force is over 0.15 eV/Å. A learned potential proposes how the ions follow a strain or a field, and directions in which it slides are pinned. That can leave one cell's modulus a fifth too high. The moduli are Voigt's averages, an upper bound. Neighbours are counted within 1.32 times the cation's usual distance to its three nearest anions, and their means are over the cations. The mean bond length averages each kind of bond's median. The formation energy is from the elements' crystals and molecules, whose runs had their own cutoff and k-meshes, with no correction. The electrons' responses are plain r²SCAN's. ε∞ is from our DFT code, by perturbation theory on a 3×3×3 mesh, with the cells as VASP had relaxed them. The ions' part of κ is VASP's, with Born charges from a finite field at one k-point. The spectrum is VASP's, of independent electrons on a 3×3×3 mesh, with the empty bands raised by HSE06's shift. Tauc's line is fitted where α is 30,000 to 200,000 per cm, and no gap is given where it ends well below the cells' lowest transitions. The index is at 633 nm, from our DFT code's ε∞, with that spectrum's dispersion.", "check_against_measurements": {"summary": "Against measurements on dense films and bulk glasses of oxides and oxynitrides, this method's mean error, and its root-mean-square error in a change, were: density 1% low and 5% (45 cases); Young's modulus 18% low and 21% (29 cases); index 1% high and 3% (34 cases); dielectric constant κ 3% low and 37% (76 cases); Tauc gap 13% low and 23% (31 cases, and 1 with no value). Over amorphous materials of all sorts, they were 1% high and 2% for 50 bond lengths, and 1% high and 13% for 53 coordination numbers. No formation energy or thermal conductivity was compared. Those cases had ε∞ from VASP's finite field at one k-point, so the index and κ with our DFT code's ε∞ haven't been compared with measurements.", "properties": {"density": {"bar": "met", "least_change_taken_as_resolved": "12%"}, "Young's modulus": {"bar": "missed, with an error in a change of 21% (23% among films), against a bar of 11% and 64% for predicting no change", "least_change_taken_as_resolved": "26%"}, "refractive index": {"bar": "missed, with an error in a change of 4.1% among films, against a bar of 3.5% and 19% for predicting no change", "least_change_taken_as_resolved": "7%"}, "dielectric constant κ": {"bar": "missed, with an error in a change of 37% (45% among films), against a bar of 15% and 90% for predicting no change", "least_change_taken_as_resolved": "57%"}, "mean bond length": {"bar": "missed, with an error in a change of 2.7% among films, against a bar of 2% and 22% for predicting no change", "least_change_taken_as_resolved": "4%"}, "mean coordination number": {"bar": "missed, with an error in a change of 13% (15% among films), against a bar of 10% and 69% for predicting no change", "least_change_taken_as_resolved": "17%"}}}, "atoms_in_the_cell": {"Mg": 6, "O": 65, "Sn": 28, "Zn": 3}, "density_g_per_cm3": 5.993, "youngs_modulus_gpa": 99.561, "mean_coordination": 5.432, "mean_bond_length_angstrom": 2.054, "formation_energy_ev_per_atom": -1.85, "static_dielectric_constant": 13.625, "refractive_index": 2.064, "bulk_modulus_gpa": 94.604, "shear_modulus_gpa": 37.582, "electronic_dielectric_constant": 4.06, "hse06_gap_between_levels_at_gamma_ev": 2.422, "failures": [], "structure_from_the_learned_potential": {"cubic_cell_side_angstrom": 10.961, "positions_angstrom": {"Mg": [[4.624, 8.161, 2.688], [8.958, 9.057, 6.192], [6.172, 2.819, 5.415], [7.084, 2.702, 0.873], [2.198, 6.134, 2.348], [1.571, 3.808, 7.894]], "O": [[6.325, 4.755, 5.076], [7.442, 8.773, 9.833], [3.847, 5.048, 3.163], [3.944, 1.18, 2.312], [8.223, 2.404, 5.809], [2.286, 2.981, 6.153], [9.282, 0.485, 0.452], [6.401, 0.914, 0.75], [2.074, 0.241, 7.366], [1.093, 5.306, 3.876], [4.235, 0.854, 9.506], [10.406, 2.598, 3.86], [4.833, 9.844, 3.753], [2.461, 8.668, 10.803], [6.71, 0.836, 4.103], [2.187, 8.054, 8.154], [7.513, 7.937, 7.227], [9.032, 5.466, 4.947], [8.21, 2.46, 2.545], [8.512, 3.406, 8.223], [5.864, 3.835, 2.054], [2.986, 6.067, 0.555], [6.253, 3.936, 10.299], [10.287, 8.77, 7.663], [0.402, 10.498, 9.85], [5.848, 7.271, 4.239], [2.374, 0.591, 0.319], [9.552, 8.873, 0.969], [7.397, 10.673, 6.779], [0.419, 1.961, 1.146], [9.165, 3.042, 10.948], [4.588, 0.126, 6.407], [9.752, 0.995, 8.351], [1.097, 2.502, 9.408], [3.51, 3.509, 8.634], [7.215, 9.703, 1.894], [1.806, 0.623, 4.322], [1.99, 2.88, 3.062], [6.032, 2.574, 7.385], [10.367, 10.705, 5.883], [2.929, 7.532, 3.485], [5.262, 8.716, 6.551], [8.301, 6.11, 10.557], [10.146, 5.036, 1.937], [7.062, 0.311, 9.204], [1.119, 10.032, 2.288], [10.268, 8.336, 4.345], [5.618, 6.548, 1.61], [0.79, 6.581, 6.07], [8.697, 7.011, 2.62], [3.985, 6.241, 6.382], [10.945, 3.783, 6.528], [0.46, 7.236, 1.911], [9.745, 10.792, 3.361], [9.562, 5.962, 7.977], [2.051, 9.119, 5.607], [4.69, 9.571, 1.183], [7.739, 9.212, 4.668], [4.566, 9.157, 8.998], [6.673, 5.479, 7.637], [3.651, 3.396, 0.665], [1.499, 5.574, 8.789], [4.442, 2.385, 4.661], [0.039, 7.446, 10.19], [4.637, 5.922, 9.496]], "Sn": [[4.818, 5.119, 0.436], [6.412, 9.476, 8.244], [2.557, 7.173, 5.378], [2.983, 2.225, 10.113], [7.8, 1.537, 7.749], [5.948, 6.736, 6.191], [5.616, 0.029, 2.329], [10.522, 1.454, 10.237], [3.779, 10.194, 10.542], [6.038, 10.144, 5.266], [8.74, 9.017, 2.953], [2.804, 6.857, 9.681], [0.329, 7.043, 8.0], [9.108, 4.498, 6.645], [1.866, 0.962, 2.243], [7.731, 10.394, 0.028], [9.954, 3.109, 1.89], [5.375, 4.169, 8.443], [0.58, 9.075, 0.455], [8.735, 1.35, 4.161], [9.743, 6.742, 0.77], [0.617, 9.923, 4.412], [10.339, 6.354, 3.736], [3.129, 1.24, 5.782], [0.215, 10.571, 7.763], [5.862, 5.514, 3.323], [0.968, 3.523, 4.774], [3.998, 3.115, 2.817]], "Zn": [[8.09, 7.032, 8.852], [3.348, 9.54, 7.325], [8.343, 4.389, 9.834]]}}, "structure_relaxed_by_dft": {"cubic_cell_side_angstrom": 10.925, "positions_angstrom": {"Mg": [[4.598, 8.138, 2.667], [8.922, 9.029, 6.181], [6.172, 2.814, 5.38], [7.068, 2.692, 0.858], [2.195, 6.12, 2.329], [1.56, 3.799, 7.876]], "O": [[6.329, 4.755, 5.046], [7.396, 8.721, 9.811], [3.879, 5.072, 3.133], [3.934, 1.194, 2.315], [8.203, 2.389, 5.796], [2.298, 3.001, 6.144], [9.251, 0.464, 0.446], [6.376, 0.912, 0.742], [2.06, 0.259, 7.339], [1.116, 5.306, 3.875], [4.215, 0.838, 9.435], [10.389, 2.563, 3.856], [4.792, 9.816, 3.741], [2.442, 8.639, 10.766], [6.691, 0.833, 4.096], [2.165, 8.04, 8.115], [7.482, 7.903, 7.194], [9.009, 5.406, 4.912], [8.174, 2.447, 2.552], [8.473, 3.379, 8.212], [5.883, 3.829, 2.044], [2.986, 6.054, 0.542], [6.235, 3.918, 10.253], [10.234, 8.742, 7.655], [0.411, 10.464, 9.823], [5.819, 7.265, 4.215], [2.379, 0.598, 0.325], [9.503, 8.837, 0.973], [7.377, 10.631, 6.758], [0.414, 1.945, 1.15], [9.128, 3.022, 10.917], [4.583, 0.131, 6.399], [9.715, 0.987, 8.322], [1.096, 2.496, 9.38], [3.495, 3.507, 8.601], [7.171, 9.659, 1.898], [1.801, 0.635, 4.32], [1.995, 2.901, 3.051], [6.006, 2.561, 7.348], [10.328, 10.672, 5.856], [2.899, 7.525, 3.469], [5.219, 8.679, 6.528], [8.253, 6.085, 10.547], [10.137, 5.012, 1.931], [7.031, 0.299, 9.18], [1.128, 10.006, 2.277], [10.233, 8.303, 4.335], [5.637, 6.556, 1.569], [0.764, 6.545, 6.058], [8.642, 6.957, 2.624], [3.966, 6.197, 6.361], [10.902, 3.755, 6.515], [0.457, 7.222, 1.909], [9.716, 10.745, 3.333], [9.511, 5.931, 7.957], [2.03, 9.083, 5.592], [4.673, 9.547, 1.175], [7.706, 9.168, 4.66], [4.548, 9.091, 8.981], [6.664, 5.458, 7.601], [3.658, 3.392, 0.657], [1.498, 5.558, 8.775], [4.436, 2.394, 4.649], [0.016, 7.418, 10.156], [4.635, 5.92, 9.439]], "Sn": [[4.816, 5.119, 0.422], [6.382, 9.434, 8.216], [2.532, 7.133, 5.356], [2.984, 2.22, 10.077], [7.765, 1.523, 7.727], [5.924, 6.71, 6.158], [5.592, 0.04, 2.328], [10.487, 1.449, 10.204], [3.759, 10.159, 10.5], [6.007, 10.106, 5.245], [8.698, 8.972, 2.947], [2.81, 6.853, 9.635], [0.31, 7.013, 7.988], [9.06, 4.463, 6.629], [1.87, 0.978, 2.247], [7.693, 10.344, 0.038], [9.917, 3.09, 1.893], [5.359, 4.159, 8.402], [0.568, 9.047, 0.462], [8.718, 1.329, 4.156], [9.705, 6.713, 0.775], [0.615, 9.893, 4.385], [10.311, 6.331, 3.736], [3.13, 1.255, 5.778], [0.212, 10.532, 7.736], [5.917, 5.521, 3.277], [0.969, 3.519, 4.765], [4.003, 3.134, 2.81]], "Zn": [[8.049, 7.003, 8.834], [3.332, 9.513, 7.289], [8.313, 4.375, 9.806]]}}, "run_times": ["r²SCAN response to a field in our DFT code, 4 runs (100 to 102 atoms): 26 to 33 s each on one H100."]}